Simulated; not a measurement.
{"property": "formation energy and charge levels of a defect in a 2D semiconductor or insulator", "host": "monolayer h-BN (honeycomb)", "formula": "BN", "defect": "a vacancy on a site of N", "symbol": "v_N", "series": ["Atoms on a site of N, in monolayer h-BN, with what is put in changing", "Monolayers with a vacancy on the site of an anion, with the host changing"], "method": "Plane-wave PAW DFT in our DFT code, on a free-standing monolayer that repeats only in its plane, with no symmetry and no vibrations. r²SCAN+rVV10 made 65 rough relaxations in a cell of 50 sites at one k-point, from different sites, remade bonds, random moves and net spins, and from the lowest neutral shapes among 120 relaxations in the learned potential PET-MAD and in another. r²SCAN+rVV10 relaxed the lowest few at each charge in the main cell of 162 sites at Γ, and HSE06, which has no dispersion here, relaxed the lowest few of those, and each charge's shape at the next. r²SCAN+rVV10 also tried HSE06's lowest. rev-vdW-DF2 relaxed only r²SCAN+rVV10's lowest, or failing that HSE06's. Each of these three functionals has its own lattice, which is held. Forces were brought under 0.025 eV/Å. The charges from −2 to +2 were tried. The screened hybrid is a single point on HSE06's structure. It is r²SCAN with a share of exact exchange that follows the sheet's calculated screening, from 18% at short range to 100% at long range. Spin–orbit coupling is only in the values that name it, which are single points with any moment along the normal. Each listed charge's lowest state in the main cell was tested by our DFT code's search for lower electronic states. A charged cell is corrected to a lone defect by our own form of the dielectric-slab correction (after Komsa and others, Phys. Rev. X 4, 031044), with r²SCAN+rVV10's static polarisabilities and the far atoms' potentials.", "lab_check_and_known_error": "This kind missed its lab check for levels, sites and ionisation energies, and passed it for the type of doping. The levels were measured by tunnelling in Mo and W dichalcogenides on substrates, while these sheets are free, and are themselves uncertain by 0.1 to 0.35 eV. With spin–orbit shifts added, HSE06's one-electron levels missed 21 measured depths by 0.30 eV on average (14% of the gap, against a mark of 10%), mostly by being shallower, and ordered 87% of clearly different pairs rightly. Its charge transition levels missed 12 by 0.29 eV (15%), the screened hybrid's by 0.27 (14%), and both ordered only 55% rightly. HSE06 had the measured type of doping in 24 of 26 cases, and the site, shape or spin in 10 of 14, some of them measured on thicker crystals, and two hosts' ionisation energies missed by 3% on average. Before doubtful measurements were set aside those were 25 of 29, 10 of 15 and, for three hosts, 6%. No formation energy was checked against a measurement. In r²SCAN+rVV10, and mostly in Mo and W dichalcogenides, a cell about twice as large moved formation energies and levels by 0.02 eV on average (under 1% of the mean energy or gap), though a shallow carrier's can move by 0.2. In that functional VASP repeated 49 formation energies to 0.02 eV on average (0.7% of their mean size), and 99 levels to under 0.01 eV (0.3% of the gap). In 59 cases from across this kind, a search with three times the starts found an HSE06 state that was over 0.1 eV lower (4% of a typical gap) at 10 of 195 charges, by up to 0.85 eV, though at none in a Mo or W dichalcogenide.", "definitions": "A defect counts as named while its guests stay near their sites and no other atom leaves its own by most of a bond. Other defects of the same atoms, such as swaps, weren't searched in full. Charge transition levels are thermodynamic, between the lowest shapes and spins found at each charge, and include the weakly screened energy of charging a sheet in vacuum. Of the band gaps, only the screened hybrid's and G₀W₀'s have that energy too, so a level just beyond another method's edge (a negative depth) can be inside a free sheet's gap. The screened hybrid's depths can be a few tenths of an eV too large, as its gap is mostly wider than G₀W₀'s and lacks spin–orbit coupling. A substrate or a dielectric would narrow the gap, and make donors and acceptors shallower. A carrier spreads over the cell if its mean weight on the outer half of the atoms is over 60% of that on all. A charge that is only such a carrier isn't counted, and a method that doesn't hold a charge has no value for its levels. A defect that is positive at mid-gap acts as a donor, and one that is negative as an acceptor, while a neutral one may still be a deep trap. There two charges are given where a level lies within 0.1 eV, and a neutral defect's spread carrier counts as given up. The screening length is 2π times the in-plane polarisability. One-electron levels are Kohn–Sham eigenvalues above that method's valence band, aligned by the far atoms with no charge correction. They're among the ten bands on either side of the last filled one, less those that spread over the cell. Without spin or spin–orbit coupling each holds two electrons. HSE06's solid reservoirs have r²SCAN+rVV10's cells, which are scaled to its own minimum unless they hold layers, chains or molecules. In a limit that is rich in one of the host's elements, the monolayer sets the other's, and no further compound is considered. A method in which the monolayer is unstable against its elements has no such limits. Heights count from the bent sheet, and nearest atoms are in Å from the defect's middle, with z along the normal. Moments are Hirshfeld's. A small v is a vacancy.", "notes": ["The bottom of this sheet's conduction band is a weakly bound state near the vacuum level, so depths from it are less sure.", "At the charge +2, r²SCAN+rVV10 didn't hold a further hole at the defect.", "In r²SCAN+rVV10 the level to the charge -2 lies well inside the conduction band, and isn't listed."], "host_values": {"lattice_constants_Å": {"HSE06": [2.495], "r²SCAN+rVV10": [2.499], "rev-vdW-DF2": [2.509]}, "bonds_in_HSE06_Å": {"B–N": [1.44]}, "band_gap_eV": {"HSE06": 5.67, "screened hybrid": 7.72, "r²SCAN+rVV10": 5.21, "rev-vdW-DF2": 4.36, "r²SCAN+rVV10 with spin–orbit coupling": 5.21, "G₀W₀ from r²SCAN, on HSE06's structure": 7.34}, "valence_band_from_the_vacuum_eV": {"HSE06": -6.57, "screened hybrid": -7.85, "r²SCAN+rVV10": -6.04, "rev-vdW-DF2": -5.97, "r²SCAN+rVV10 with spin–orbit coupling": -6.04}, "static_screening_length_in_r²SCAN+rVV10_Å": 8.6, "formation_energy_eV_per_formula_unit": {"HSE06": -2.67, "r²SCAN+rVV10": -2.69, "rev-vdW-DF2": -2.55}}, "formation_energy_when_neutral_eV": {"from N₂ gas": {"HSE06": 8.0, "r²SCAN+rVV10": 7.95, "rev-vdW-DF2": 7.68}, "B-rich": {"HSE06": 5.33, "r²SCAN+rVV10": 5.26, "rev-vdW-DF2": 5.13}, "N-rich": {"HSE06": 8.0, "r²SCAN+rVV10": 7.95, "rev-vdW-DF2": 7.68}}, "charge_with_the_Fermi_level_at_mid_gap": {"HSE06": "0", "screened hybrid": "+1 or 0", "r²SCAN+rVV10": "0", "rev-vdW-DF2": "0"}, "charges_stable_within_the_gap": {"HSE06": [1, 0, -1], "screened hybrid": [1, 0, -1]}, "charge_transition_levels": [{"transition": "(+1/0)", "from_the_vacuum_eV": {"HSE06": -3.94, "screened hybrid": -4.02, "r²SCAN+rVV10": -4.01, "rev-vdW-DF2": -4.14, "r²SCAN+rVV10 with spin–orbit coupling": -4.01}, "above_the_valence_band_eV": {"HSE06": 2.63, "screened hybrid": 3.83, "r²SCAN+rVV10": 2.04, "rev-vdW-DF2": 1.83, "r²SCAN+rVV10 with spin–orbit coupling": 2.03}, "below_the_conduction_band_eV": {"HSE06": 3.04, "screened hybrid": 3.89, "r²SCAN+rVV10": 3.17, "rev-vdW-DF2": 2.53, "r²SCAN+rVV10 with spin–orbit coupling": 3.17}}, {"transition": "(0/-1)", "from_the_vacuum_eV": {"HSE06": -1.83, "screened hybrid": -1.71, "r²SCAN+rVV10": -1.81, "rev-vdW-DF2": -2.2, "r²SCAN+rVV10 with spin–orbit coupling": -1.81}, "above_the_valence_band_eV": {"HSE06": 4.74, "screened hybrid": 6.13, "r²SCAN+rVV10": 4.23, "rev-vdW-DF2": 3.78, "r²SCAN+rVV10 with spin–orbit coupling": 4.23}, "below_the_conduction_band_eV": {"HSE06": 0.93, "screened hybrid": 1.59, "r²SCAN+rVV10": 0.97, "rev-vdW-DF2": 0.59, "r²SCAN+rVV10 with spin–orbit coupling": 0.97}}], "agreement_of_the_methods": "HSE06, r²SCAN+rVV10 and rev-vdW-DF2 agree on the sign of the formation energy from the elements, and span 0.32 eV, or 4% of the largest. HSE06, screened hybrid, r²SCAN+rVV10 and rev-vdW-DF2 agree on its charge at mid-gap, though a level lies close to there. From the vacuum, the 4 functionals' (+1/0) levels span 0.20 eV, or 4% of HSE06's gap. From the vacuum, the 4 functionals' (0/-1) levels span 0.49 eV, or 9% of HSE06's gap.", "states": [{"charge": 1, "method": "HSE06", "net_spin_μB": 0, "structure": "A site of N is empty, and around it B–B is 2.47 Å, against 2.50 Å in the perfect sheet.", "one_electron_levels_in_the_gap_eV": {"HSE06": ["3.62: empty, 80% on B, 20% on N", "4.76 (×2): empty, 82% on B, 18% on N"], "r²SCAN+rVV10 with spin–orbit coupling": ["2.89 (×2): empty", "3.92 (×4): empty", "4.93 (×4): empty", "5.10 (×4): empty", "5.18 (×2): empty"]}, "charge_correction_eV": 0.87, "nearest_atoms": ["B 1.24 0.71 -0.02", "B 0.00 -1.43 -0.02", "B -1.24 0.71 -0.02", "N 2.45 0.00 -0.02", "N -1.22 2.12 -0.03", "N 1.23 -2.12 -0.02", "N 1.22 2.12 -0.02", "N -2.45 0.00 -0.02", "N -1.23 -2.12 -0.02", "B 2.50 -1.44 -0.01", "B 0.00 2.89 -0.03", "B -2.50 -1.44 -0.02"]}, {"charge": 0, "method": "HSE06", "net_spin_μB": 1, "structure": "A site of N is empty, and around it B–B is 2.15 and 2.42 (×2) Å, against 2.50 Å in the perfect sheet. The sheet bends by 0.3 Å across the cell.", "largest_moments_μB": ["B 0.34", "B 0.18", "B 0.18"], "one_electron_levels_in_the_gap_eV": {"HSE06": ["2.70: up, filled, 79% on B, 21% on N", "5.62: up, empty, 66% on B, 34% on N", "4.51: down, empty, 83% on B, 17% on N"], "r²SCAN+rVV10 with spin–orbit coupling": ["2.37: filled", "3.85: empty", "4.85: empty", "5.19: empty"]}, "nearest_atoms": ["B -1.14 0.58 0.11", "B -0.07 -1.28 0.11", "B 1.22 0.71 -0.36", "N -1.18 2.06 0.14", "N 1.19 -2.05 0.14", "N -2.45 -0.02 -0.05", "N -1.25 -2.11 -0.05", "N 2.46 0.00 -0.20", "N 1.24 2.13 -0.19", "B 2.47 -1.41 0.00", "B 0.01 2.85 0.00", "B -2.51 -1.45 -0.09"]}, {"charge": -1, "method": "HSE06", "net_spin_μB": 0, "structure": "A site of N is empty, and around it B–B is 2.00 (×2) and 2.44 Å, against 2.50 Å in the perfect sheet. The sheet bends by 0.5 Å across the cell.", "one_electron_levels_in_the_gap_eV": {"HSE06": ["0.11: filled, 85% on N, 15% on B", "0.19: filled, 84% on N, 16% on B", "0.56: filled, 85% on N, 15% on B", "3.57: filled, 82% on B, 18% on N"], "r²SCAN+rVV10 with spin–orbit coupling": ["0.01 (×2): filled", "0.12 (×2): filled", "0.19 (×2): filled", "0.56 (×2): filled", "3.33 (×2): filled"]}, "charge_correction_eV": 0.94, "nearest_atoms": ["B -0.91 0.52 0.00", "B -0.12 -1.26 -0.40", "B 1.04 0.73 0.40", "N -1.15 2.05 -0.29", "N -2.36 -0.03 0.29", "N 1.17 -2.05 -0.32", "N 2.36 0.01 0.31", "N 1.22 2.16 0.11", "N -1.26 -2.14 -0.10", "B 2.41 -1.39 0.00", "B 0.01 2.86 -0.16", "B -2.48 -1.44 0.17"]}], "run_times": ["r²SCAN+rVV10 single point in our DFT code (50 atoms): 9 s on 4 vCPUs (AMD EPYC).", "r²SCAN+rVV10 rough relaxations of the search, up to eight in turn, in our DFT code, 16 runs (49 atoms): 15 to 9,119 s each on 4 vCPUs (AMD EPYC, Intel Xeon).", "relaxations with a learned potential, and not DFT (49 atoms): 55 s on one shared H100.", "relaxations with the learned potential PET-MAD, and not DFT (49 atoms): 462 s on 16 vCPUs (AMD EPYC).", "r²SCAN+rVV10 single point in our DFT code, 5 runs (161 to 162 atoms): 28 to 63 s each on 16 vCPUs (AMD EPYC).", "r²SCAN+rVV10 relaxation in our DFT code, 6 runs (161 atoms): 74 to 382 s each on 16 vCPUs (AMD EPYC, Intel Xeon).", "HSE06 single point in our DFT code (162 atoms): 16 s on one H200.", "HSE06 relaxation in our DFT code, 6 runs (161 atoms): 18 to 29 s each on one H200.", "HSE06 relaxation in our DFT code (161 atoms): 16 s on one H100.", "HSE06 search for a lower electronic state in our DFT code (161 atoms): 31 s on one H100.", "r²SCAN+rVV10 search for a lower electronic state in our DFT code, 3 runs (161 atoms): 78 to 129 s each on 16 vCPUs (AMD EPYC).", "screened hybrid single point in our DFT code (162 atoms): 33 s on one H200.", "screened hybrid single point with a search for a lower electronic state in our DFT code, 3 runs (161 atoms): 35 to 82 s each on one H200.", "rev-vdW-DF2 single point in our DFT code (162 atoms): 27 s on 16 vCPUs (AMD EPYC).", "rev-vdW-DF2 relaxation with a search for a lower electronic state in our DFT code, 3 runs (161 atoms): 89 to 121 s each on 16 vCPUs (AMD EPYC).", "r²SCAN+rVV10 spin–orbit single point in our DFT code (162 atoms): 14 s on one H200.", "r²SCAN+rVV10 spin–orbit single point with a search for a lower electronic state in our DFT code, 3 runs (161 atoms): 11 to 19 s each on one H200.", "HSE06 search for a lower electronic state in our DFT code, 2 runs (161 atoms): 31 to 37 s each on one H200."]}